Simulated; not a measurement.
{"property": "capture of carriers at a defect's level", "host": "hafnon, HfSiO₄", "formula": "HfSiO4", "space_group": "I4_1/amd", "defect": "Zn on a site of Hf", "symbol": "Zn_Hf", "level": "(-1/-2)", "series": ["Capture at the levels of Zn_Hf in hafnon, HfSiO₄", "Capture at the (-1/-2) level of Zn_Hf in hafnon, HfSiO₄, alone and with a neighbouring defect", "Capture at the (-1/-2) level of defects on a site of Hf in hafnon, HfSiO₄", "Capture at the (-1/-2) level of Zn on a cation's site, in several hosts"], "method": "Every value is calculated by DFT, and not measured, in our plane-wave PAW DFT code. Each is under its method's name: the screened hybrid HSE06; DD-r²SCAN, which is r²SCAN with a share of 1/ε∞ = 0.269 of unscreened exact exchange; the middle-range hybrid HISS; or plain r²SCAN, whose gap is too narrow. The cell has 180 sites, on r²SCAN's lattice, with one mean-value k-point and smooth cutoffs centred on 510 eV (HSE06 and HISS) and 540 eV (DD-r²SCAN and r²SCAN). Each charge's start came from a search of many sites, shapes and spins in r²SCAN and HSE06. HSE06 relaxed those starts. To find two states that a downhill path joins, one charge's structure is then given the other charge and relaxed. Each method relaxed both states at those spins, and followed each along the line through the minima, with closed shells kept unpolarised. Lower electronic states were searched for at both minima's structures, and not at the other points. The points take a looser SCF tolerance than the default, which moved a test's energy by under 0.2 meV. Where the carrier leaves its orbital on the defect, the difference of the two curves is extended as a straight line. Levels have Kumagai and Oba's correction (Phys. Rev. B 89, 195205), and count from that method's own band edges. The ions beyond the cell are added, as a second vibration that a point charge displaces, to the relaxation energies, Huang–Rhys factors, light, barriers and cross-sections. Cross-sections follow Alkauskas, Yan and Van de Walle (Phys. Rev. B 90, 075202), on each method's anharmonic curves. All take HSE06's electron–phonon coupling with the bands within 26 meV of the edge, uncorrected for the cell's charge, and a point charge's Sommerfeld factor at HSE06's harmonic mean mass. That analysis is by our own code. There is no spin–orbit coupling, dispersion term, vibrational entropy or narrowing of the gap by vibrations.", "lab_check": {"result": "This kind missed most of the marks that were set before it was compared with measurements. Only its levels passed. The figures are HSE06's, mostly for Si, Ge and GaN, and no gate oxide or silicon nitride was checked.", "levels": "Passed in HSE06 and DD-r²SCAN, and missed in the other two. 55 of 57 were found, and missed by 0.13 eV on average (10% of the gap), and by up to 0.67. DD-r²SCAN's missed by 0.13, HISS's by 0.18 and r²SCAN's by 0.28. Differences within a host missed by 0.14 eV, which is 90% of their mean size, though those over 0.2 eV had the right sign in 93% of pairs. The only three in oxides (Ga₂O₃ and ZnO) were all about 0.4 eV too shallow (34 to 71% of their depth). HSE06's gaps of GaN and AlN are 8% too narrow, and the other hybrids' 5 to 16% too wide. Oxides' gaps may be further off.", "relaxation_energies": "Missed. 20 were too large by 0.17 eV on average (53% of the measured mean), as an offset and not a factor, and the other hybrids' were larger still. In GaN about 0.07 eV of that comes from how the measured ones are defined. Changes within a host were good to 28%, and those over 0.1 eV had the right sign in 96% of pairs. Ten phonon energies were 37% too low, largely as they leave out the ions beyond the cell.", "light": "Missed. All 16 energies were too low, by 0.45 eV on average (17%; DD-r²SCAN's missed by 12% and HISS's by 11%) and by up to 1.3 in ZnO, though changes over 0.2 eV within a host all had the right sign. Ten widths in GaN were within 11% on average, but their order was unreliable.", "cross_sections": "Missed badly. 30 of 44 got a value. The 16 that release under three times their relaxation energy were off by a median factor of 10, and by up to 10⁵. The other 14 were off by a median factor of about 6,000, and by up to 10¹⁰ or more, nearly all too low, as were all 7 at attractive centres.", "barriers": "Missed. The cross-sections' own had a value for only 11, which missed by 0.02 eV on average, or as much as their size. Of the 16 classical barriers on the curves, 8 were under 0.1 eV, and the rest were 0.12 to 2.3 eV. So a high barrier or a small cross-section here doesn't show that the real capture is slow."}, "known_error": "A random sample, of 69 levels of 25 defects, was repeated in HSE06 in a cell about twice as large, at one k-point. In gaps over 2 eV the levels moved by 0.3% of the gap on average, the relaxation energies by 1.5% of their mean and the barriers by 5% of theirs. In narrower gaps those were 1.3%, 7% and 27%, the last mostly in a few cases. Cross-sections typically moved under twofold, but at worst by over 10⁵ (in Ge). By the later, fuller set of those repeats, about one in nine distances between the minima, and one in seven Huang–Rhys factors, moved by 10% or more. Searching 26 crossings in all coordinates changed their barriers by about 20% of their mean, and lowered 5 by over 0.1 eV. In a small cell, VASP's HSE06 repeated 172 sums of the two relaxation energies to 0.3% of their mean in the wider gaps, and to 0.5% in the narrower. In one more it ended in another electronic state, and was 55% higher. A barrier that rests on an extended curve is rough. Searching 47 defects again, with three times the random moves, found a state that was over 0.1 eV lower at 5 of their 154 stable charges (3%), all in oxides.", "definitions": "Q is the mass-weighted distance along the straight line from the higher charge's minimum (x = 0) to the lower's (x = 1). A charge's relaxation energy is its energy at the other's structure above its own minimum. Its phonon energy is from the cell's curvature along Q about that minimum, and its Huang–Rhys factor counts the phonons in its relaxation. A barrier on the curves is the least classical energy at which the two states meet, with the carrier at its band's edge. Tunnelling or a crossing off the line can make a real activation energy far lower, and a repulsive centre's field adds to it. Marcus's is (released − λ)²/4λ, for the mean relaxation energy λ, where the two are within twofold. A capture is inverted if it releases more than the final charge's relaxation energy. Light's energies are vertical ones, between the level and that band's edge. They're given where they lie in the gap and both charges keep the carrier on the defect, and don't show that it glows. A width is at half height, for a Gaussian. It takes one vibration along the line for all those in the cell, and so is narrower than they would give wherever soft and stiff ones both take part. A cross-section is for direct capture by many phonons alone, into one final structure, and is the coefficient over √(3kT/m), with the density-of-states mass. It leaves out capture through excited or hydrogen-like states, other vibrations, Auger capture and light, so a real one can be far larger. The carrier is taken to be in its band, though many oxides trap holes by themselves. A host's atom between the sites, with an empty site beside it, has sometimes just swung aside by about 1 Å, with its bonds whole. A small v is a vacancy.", "notes_with_values_in_HSE06_unless_they_name_another_method": ["Some of these results are doubtful; see the notes after them."], "band_gap_eV": {"HSE06": 7.24, "DD-r²SCAN": 8.59, "HISS": 8.21, "r²SCAN": 5.99}, "level_above_valence_band_eV": {"HSE06": 1.06, "DD-r²SCAN": 1.82, "HISS": 1.6, "r²SCAN": 0.5}, "distance_between_the_minima_u½Å": {"HSE06": 2.85, "DD-r²SCAN": 3.09, "HISS": 3.13, "r²SCAN": 1.57}, "longest_move_of_an_atom_Å": {"HSE06": 0.19, "DD-r²SCAN": 0.2, "HISS": 0.21, "r²SCAN": 0.11}, "part_of_each_relaxation_energy_from_ions_beyond_the_cell_eV": 0.31, "states": [{"charge": -1, "net_spin_μB": 1, "structure_in_HSE06": "One Zn lies on an 8-fold site of Hf, with 7 O at 2.05 to 2.46 Å.", "relaxation_is_a_rough_one_from_an_extended_curve_in": "r²SCAN", "relaxation_energy_eV": {"HSE06": 0.81, "DD-r²SCAN": 1.15, "HISS": 1.24, "r²SCAN": 0.42}, "phonon_energy_meV": {"HSE06": 28, "DD-r²SCAN": 30, "HISS": 31, "r²SCAN": 21}, "Huang_Rhys_factor": {"HSE06": 21.0, "DD-r²SCAN": 31.0, "HISS": 34.0, "r²SCAN": 8.6}}, {"charge": -2, "net_spin_μB": 0, "structure_in_HSE06": "One Zn lies on an 8-fold site of Hf, with 8 O at 2.12 to 2.42 Å.", "relaxation_energy_eV": {"HSE06": 1.32, "DD-r²SCAN": 1.51, "HISS": 1.57, "r²SCAN": 0.56}, "phonon_energy_meV": {"HSE06": 33, "DD-r²SCAN": 34, "HISS": 34, "r²SCAN": 30}, "Huang_Rhys_factor": {"HSE06": 34.0, "DD-r²SCAN": 39.0, "HISS": 40.0, "r²SCAN": 12.0}}], "electron_capture": {"reaction": "Zn_Hf(-1) + e⁻ → Zn_Hf(-2)", "centre": "repulsive", "energy_released_eV": {"HSE06": 6.18, "DD-r²SCAN": 6.77, "HISS": 6.6, "r²SCAN": 5.5}, "barrier_on_the_curves_eV": {"HSE06": "over 2.5", "DD-r²SCAN": "over 2.5", "HISS": "over 2.5", "r²SCAN": "over 2.5"}, "Marcus's_barrier_eV": {"HSE06": "over 2.5", "DD-r²SCAN": "over 2.5", "HISS": "over 2.5", "r²SCAN": "over 2.5"}, "emitted_light_eV": {"HSE06": 4.86, "DD-r²SCAN": 5.26, "HISS": 5.04, "r²SCAN": 4.94}, "its_width_at_0_K_eV": {"HSE06": 0.6, "DD-r²SCAN": 0.62, "HISS": 0.62, "r²SCAN": 0.47}, "absorbed_light_that_frees_the_carrier_eV": {"HSE06": 6.99, "DD-r²SCAN": 7.91, "HISS": 7.85}, "doubts_on_the_cross_section": "In HSE06 the capture releases over three times its relaxation energy, where one vibration gives far too little, and other routes usually take over. A point charge overstates the repulsion of so heavy or weakly screened a carrier.", "direct_multiphonon_cross_section_at_300_K_cm²": {"HSE06": "under 1e-24", "DD-r²SCAN": "under 1e-24", "HISS": "under 1e-24"}, "in_HSE06": {"coupling_eV_per_u½Å": 0.012, "coupling_taken_at": "Zn_Hf(-1)", "Sommerfeld_factor_at_300_K": 8.7e-05}}, "hole_capture": {"reaction": "Zn_Hf(-2) + h⁺ → Zn_Hf(-1)", "centre": "attractive", "energy_released_eV": {"HSE06": 1.06, "DD-r²SCAN": 1.82, "HISS": 1.6, "r²SCAN": 0.5}, "barrier_rests_on_an_extended_curve_in": "HSE06, DD-r²SCAN, HISS and r²SCAN", "barrier_on_the_curves_eV": {"HSE06": 0.01, "DD-r²SCAN": "0.1 to 0.2, by where the extension begins", "HISS": 0.02, "r²SCAN": 0.0}, "Marcus's_barrier_eV": {"HSE06": 0.0, "DD-r²SCAN": 0.05, "HISS": 0.01, "r²SCAN": 0.0}, "emitted_light_eV": {"HSE06": 0.25, "DD-r²SCAN": 0.67, "HISS": 0.36}, "absorbed_light_that_frees_the_carrier_eV": {"HSE06": 2.38, "DD-r²SCAN": 3.33, "HISS": 3.17, "r²SCAN": 1.06}, "doubts_on_the_cross_section": "The coupling along the line is very weak, as it is where symmetry forbids it, so other vibrations, or a band just past the edge, may carry the capture. An attractive centre often captures much faster through its hydrogen-like states.", "direct_multiphonon_cross_section_at_300_K_cm²": {"HSE06": 3.9e-15, "HISS": 3e-15}, "its_range_among_the_hybrids_in_decades": 0.1, "in_HSE06": {"coupling_eV_per_u½Å": 0.0016, "coupling_taken_at": "Zn_Hf(-1)", "Sommerfeld_factor_at_300_K": 42.0, "coefficient_at_300_K_cm³_per_s": 2.4e-08, "cross_section_cm²": {"150 K": 7.8e-15, "450 K": 2.5e-15}, "its_activation_energy_near_300_K_eV": -0.03}}, "agreement_between_methods": {"the_level_lies": {"in the gap's lower half": "HSE06, DD-r²SCAN, HISS and r²SCAN"}, "the_lower_barrier_on_the_curves_is": {"the hole's": "HSE06, HISS and r²SCAN"}, "the_electron's_capture_is": {"inverted": "HSE06, DD-r²SCAN, HISS and r²SCAN"}, "the_hole's_capture_is": {"inverted": "HSE06, DD-r²SCAN, HISS and r²SCAN"}, "range_of_λ_among_the_hybrids_as_percent_of_its_mean": 27}, "atoms_in_HSE06": {"orbital_that_takes_the_carrier": "By Löwdin's projections at x = 0.5 and one k-point, which can make like atoms differ, it has 54% on O8 (mostly p), 14% on O7 (mostly p) and 8% on O10 (mostly p), and 3% on the half of the atoms that is furthest from the defect.", "bonds_and_near_distances_that_change_most_Å_from_-1_to_-2": ["O5–Zn1 2.253 → 2.422", "O6–Zn1 2.266 → 2.422", "Hf1–O8 2.166 → 2.026", "Hf1–O9 2.212 → 2.313", "Hf1–O11 2.088 → 2.176", "Si1–O8 1.666 → 1.592"], "columns": "atom | place at x = 0, in Å from the defect's middle | move to x = 1, in Å | moments at x = 0 and 1, in μB | Bader charges likewise", "nearest_atoms": ["Zn1 | 0.00 0.00 0.00 | 0.07 -0.01 -0.17 | 0.01 0.00 | 1.49 1.50", "O1 | -2.04 -0.01 0.21 | 0.03 0.00 -0.01 | 0.00 0.00 | -1.53 -1.53", "O2 | 0.07 2.06 -0.55 | -0.01 0.01 0.00 | 0.00 0.00 | -1.53 -1.53", "O3 | 0.10 -2.07 -0.57 | -0.03 -0.03 0.02 | 0.01 0.00 | -1.53 -1.53", "O4 | 2.15 -0.01 0.15 | 0.00 0.00 0.06 | 0.02 0.00 | -1.52 -1.53", "O5 | 0.07 1.25 1.87 | 0.00 0.01 0.01 | 0.00 0.00 | -1.54 -1.54", "O6 | 0.07 -1.28 1.87 | 0.00 -0.01 0.01 | 0.00 0.00 | -1.54 -1.54", "O7 | -1.16 -0.02 -2.17 | -0.05 0.01 -0.06 | 0.08 0.00 | -1.51 -1.54", "O8 | 1.37 0.11 -2.33 | -0.02 -0.13 0.11 | 0.68 0.00 | -1.01 -1.54", "Si1 | -0.02 0.00 -3.24 | 0.09 -0.01 0.07 | 0.02 0.00 | 3.31 3.31", "Hf1 | 3.41 -0.02 -1.62 | -0.12 0.01 -0.03 | 0.00 0.00 | 2.84 2.84", "O9 | 4.58 -0.01 0.26 | 0.00 0.00 0.01 | 0.00 0.00 | -1.53 -1.54", "O10 | 3.31 1.18 -3.56 | 0.09 0.04 -0.04 | 0.10 0.00 | -1.48 -1.54", "O11 | 5.45 -0.01 -2.07 | -0.03 0.00 0.00 | 0.00 0.00 | -1.54 -1.55"]}, "curves_in_HSE06": {"columns": "x | Q in u½Å | the cell's energy in eV above its own minimum, of Zn_Hf(-1) | of Zn_Hf(-2). Brackets mark a point that the curve leaves out, as one charge's electrons are changing their state there or before it, and a dash one that wasn't obtained.", "points": ["-1.71 | -4.88 | 2.608 | 7.048", "-1.27 | -3.63 | 1.408 | 5.006", "-0.85 | -2.43 | 0.612 | 3.364", "-0.44 | -1.27 | 0.161 | 2.079", "0.00 | 0.00 | 0.000 | 1.014", "0.25 | 0.71 | 0.045 | 0.577", "0.50 | 1.43 | 0.170 | 0.259", "0.75 | 2.14 | 0.350 | 0.066", "1.00 | 2.85 | (0.506) | 0.000", "1.37 | 3.90 | (0.672) | 0.145", "1.74 | 4.97 | – | 0.608", "2.12 | 6.04 | – | 1.409", "2.50 | 7.14 | – | 2.612"]}, "host_crystal": {"primitive_cell_Å": ["3.2906 3.2906 2.9854", "-3.2906 -3.2906 2.9854", "3.2906 -3.2906 -2.9854"], "supercell_matrix": [[3, 1, 1], [-1, 0, 2], [-2, -3, -2]], "nearest_image_Å": 13.7, "means_over_directions_in_r²SCAN": {"optical_permittivity": 3.72, "static_permittivity": 11.6, "mean_longitudinal_optical_phonon_meV": 95}, "masses_of_one_band_and_valley_in_HSE06": {"electron": {"density_of_states": 6.1, "harmonic_mean": 2.6}, "hole": {"density_of_states": 3.6, "harmonic_mean": 2.3}}}, "notes_on_the_results": {"notes_with_values_in_HSE06_unless_they_name_another_method": ["Zn_Hf(-1) is never the lowest charge (a negative U), by at least 0.15 eV: 0 and -2 are equal at 1.22 eV from the valence band's edge.", "In HSE06, DD-r²SCAN and HISS the carrier changes its orbital on the defect between the minima. The curves keep to one orbital, so barriers beyond that change are less sure.", "In DD-r²SCAN the range of the hole's barrier includes an extension from a point at which two orbitals seem to mix, which tends to be too high.", "In r²SCAN Zn_Hf(-1) has a partly filled level, so its values are less sure.", "In r²SCAN an atom ended over 0.25 Å from its start, so the values are for another structure than HSE06's."]}, "run_times": ["HSE06 relaxation and search for lower electronic states in our DFT code, 3 runs (180 atoms): 31 to 66 s each on one H100.", "HSE06 in our DFT code: both charges' relaxations, the points of both curves, and the searches for lower electronic states (180 atoms): 309 s on one H100.", "HSE06 relaxation of the perfect supercell, and band edges in the primitive cell, in our DFT code (180 atoms): 23 s on one H200.", "HSE06 electron–phonon couplings with the band edges in our DFT code (180 atoms): 279 s on one H100.", "DD-r²SCAN in our DFT code: both charges' relaxations, the points of both curves, and the searches for lower electronic states (180 atoms): 375 s on one H100.", "DD-r²SCAN relaxation of the perfect supercell, and band edges in the primitive cell, in our DFT code (180 atoms): 21 s on one H200.", "HISS in our DFT code: both charges' relaxations, the points of both curves, and the searches for lower electronic states (180 atoms): 317 s on one H100.", "HISS relaxation of the perfect supercell, and band edges in the primitive cell, in our DFT code (180 atoms): 57 s on one H200.", "r²SCAN in our DFT code: both charges' relaxations, the points of both curves, and the searches for lower electronic states (180 atoms): 1,511 s on 32 vCPUs (AMD EPYC 9755).", "r²SCAN relaxation of the perfect supercell, and band edges in the primitive cell, in our DFT code (180 atoms): 29 s on 32 vCPUs (AMD EPYC)."]}